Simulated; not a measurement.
{"film": "amorphous In–Ga–Zn oxide (In:Ga:Zn = 1:4:1)", "defect": "an oxygen vacancy", "method": "Plane-wave PAW DFT in VASP 6.6.1, with the potentials In_d, Ga_d_GW, Zn, O and H, at 450 eV, in a periodic amorphous cell of about 72 metal atoms, made self-consistent at the one k-point (¼, ¼, ¼). Each run begins with a rough one in PBEsol, which in a charged cell gives a BRMIX warning, as it starts from neutral atoms. Every run is a single point at a structure that r²SCAN relaxed in our DFT code, in a cell that a learned potential had quenched. A defect's structure is a minimum from a search about one site. It needn't be the lowest there, nor its charge the stable one. The cell has one defect for about 100 O, and a uniform background cancels any charge. Its O are matched to the perfect film's by the least movement, which also names any vacant site, and a distance from the defect is from the nearest of that site and its H. r²SCAN and LAK are meta-GGAs, and HSE06 is a screened hybrid. A shift is a core electron's binding energy, as XPS sees it, less its element's mean in the perfect cell. An initial-state shift has no hole, and is that of the depth of r²SCAN's 1s level, for the metals too. A shift with the hole comes from the cost in total energy of taking an electron from one atom's O 1s, In 3d, Ga 2p or Zn 2p shell and out of the cell, while the valence electrons relax, without spin, and the atoms and the other core electrons are held. That cost less the 1s level's depth is set against its mean over eight O, or two atoms of that metal, drawn at random from the perfect cell, and the difference is added to the initial-state shift. A defect's cell is aligned with the perfect one on the levels of the half of the atoms that lie furthest from the defect. The atoms described are any hydroxyl's O, the nearest metal to any H on metal and, where electrons are trapped, the nearby metal or pair of metals whose spheres gain most s electrons in r²SCAN. Beside an H, those must also match the metals that hold the electrons in our DFT code. If that leaves no O or no metal, the most changed one is added, which is that within 4 Å whose 1s level the defect moves most, up or down. In, Ga and Zn count as bonded to O within 2.65, 2.35 and 2.5 Å, and to H within 2.45, 2.2 and 2.25, and H to O within 1.3.", "film's_making": "The film is modelled by 8 cubic, periodic and stoichiometric cells of 174 atoms, with no surface and no hydrogen of their own. A learned potential cooled each from a melt, at 10 K/ps from 1,900 to 700 K, at no pressure. r²SCAN relaxed the cells to zero pressure, though a cube keeps a shear stress of about 1 GPa, and aged them: it put a vacancy (neutral, and +2) or a proton at each O, or a hydride beside each metal atom, relaxed, undid that and relaxed again, and kept any form that was over 0.04 eV lower with no O–O or metal–metal bond. A wider search can still find lower ones. A sputtered or ALD film isn't made so, and its structure may differ.", "known_errors": "An initial-state shift can have the wrong sign beside a defect: in our first 450 or so defects, r²SCAN's hole added 0.4 to 1.0 eV at a hydroxyl, and took 0.3 to 1.0 eV from a metal with trapped electrons, 0.2 ± 0.1 from a hydride's metal and 0.1 ± 0.2 from an O beside a vacancy. Beside a charged defect that was alone, with no free carriers, the shifts would be roughly 0.2 eV higher for each positive charge and lower for each negative one, which can be 100% of them, and that isn't added. The few drawn atoms leave the zero of the shifts with a hole unsure by about 0.04 eV, or 8% of a shift of 0.5 eV. In five defects' cells, a cutoff of 600 eV or four k-points moved r²SCAN's shifts by at most 0.01 eV, or 2% of their mean size. Between gases, such shifts were within about 5% of those of PySCF with all electrons, though each metal had only two or three gases. No larger cell was tried, and no second code has repeated a film.", "lab_check": "Against hydroxyls' measured O 1s shifts in eight crystalline hydroxides and oxyhydroxides, r²SCAN's were 14% (0.16 eV) off on average, mostly too small, which passes our bar of 25%. LAK's and HSE06's were 12% off. In amorphous InGaZnO₄, ZnGa₂O₄ and ZnAl₂O₄, seven separations of O 1s from a metal's line, less the same in that metal's own oxide, were 92% (0.23 eV) off in r²SCAN, which misses that bar, though the sources themselves scatter by 0.1 to 0.3 eV. The shifts of metal–metal bonds in GaSe and InSe had the right sign and were 33% too small, but are too few for a test. No shift at a vacancy or a hydride was checked.", "series": "XPS shifts: oxygen vacancies in amorphous In–Ga–Zn oxide (In:Ga:Zn = 1:4:1)", "cell": {"name": "cell 3, site 72", "atoms_with_no_defect": "In12 Ga48 Zn12 O102", "side_Å": 12.95, "film's_density_g/cm³": 5.53}, "charge": "0", "metals_about_the_vacant_site_in_the_perfect_film": "Ga3", "atoms_within_4_Å_of_the_defect_or_described_below,_by_their_numbers_in_this_cell,_xyz_in_Å": "the vacant site: 0.00 0.00 0.00; Ga 13: -0.14 1.19 0.34; Ga 47: 1.43 -0.61 0.74; O 154: -2.00 1.06 -0.27; O 132: 1.26 2.45 -0.10; O 113: -0.20 1.87 2.11; O 142: -1.41 -0.96 -2.27; O 111: 0.87 -1.68 2.26; Ga 58: -2.74 -0.39 -1.18; O 120: 2.95 0.17 -0.68; O 137: 2.14 -2.24 -0.05; Zn 71: 2.12 0.27 -2.31; O 86: 2.65 0.40 1.85; O 151: 0.78 1.32 -3.05; Ga 19: -0.64 0.28 -3.45; O 100: -2.23 -0.28 2.74; Zn 60: 1.69 1.93 2.71; O 140: -3.51 -1.44 0.07; Ga 54: -1.23 1.17 3.42; O 147: 1.86 -1.55 -3.03; Ga 12: 1.86 -2.91 -1.79; In 7: 3.42 1.99 0.28", "atoms": [{"line": "O 1s of atom 154", "is": "the most changed O within 4 Å", "neighbours_(and_how_many_O_each_metal_has)": "Ga at 1.86 Å (4 O), Ga at 1.96 Å (3 O), In at 2.14 Å (6 O)", "from_the_defect_Å": 2.28, "in_the_perfect_film": "Ga at 1.86 Å (4 O), Ga at 1.97 Å (5 O), In at 2.06 Å (5 O)", "moved_from_there_Å": 0.25, "initial-state_shift_in_r²SCAN_eV": 0.41, "of_which_the_change_from_the_perfect_film_eV": 0.29, "shift_with_the_hole_eV": {"r²SCAN": 0.16, "LAK": 0.15, "HSE06": 0.18}}, {"line": "Ga 2p of atom 13", "is": "a metal with a share of the trapped electrons", "neighbours": "O at 1.90, 1.93 and 1.96 Å; nearest metal Ga at 2.42 Å", "from_the_defect_Å": 1.24, "in_the_perfect_film": "O at 1.86, 1.91, 1.97, 1.98 and 2.00 Å; nearest metal Ga at 2.91 Å", "moved_from_there_Å": 0.81, "s_electrons_gained_in_r²SCAN": 0.14, "initial-state_shift_in_r²SCAN_eV": 0.07, "of_which_the_change_from_the_perfect_film_eV": 0.1, "shift_with_the_hole_eV": {"r²SCAN": -0.35, "LAK": -0.36, "HSE06": -0.38}}, {"line": "Ga 2p of atom 47", "is": "a metal with a share of the trapped electrons", "neighbours": "O at 1.94, 1.94, 1.95 and 2.22 Å; nearest metal Ga at 2.42 Å", "from_the_defect_Å": 1.72, "in_the_perfect_film": "O at 1.84, 1.88, 1.91, 1.95 and 2.07 Å; nearest metal In at 3.08 Å", "moved_from_there_Å": 0.12, "s_electrons_gained_in_r²SCAN": 0.11, "initial-state_shift_in_r²SCAN_eV": -0.2, "of_which_the_change_from_the_perfect_film_eV": -0.03, "shift_with_the_hole_eV": {"r²SCAN": -0.67, "LAK": -0.67, "HSE06": -0.74}}], "other_atoms_within_4_Å": {"columns": "the atom (and its neighbours), its distance from the defect in Å, its initial-state shift in r²SCAN, and the change in that from the perfect film, in eV", "rows": ["O 132 (In2Ga) 2.75 -0.39 0.16", "O 113 (Ga2Zn) 2.83 -0.12 -0.06", "O 142 (InGa2) 2.84 0.38 0.08", "O 111 (InGa2) 2.95 -0.36 -0.08", "Ga 58 (4 O) 3.00 0.30 0.15", "O 120 (In2GaZn) 3.03 -0.20 -0.17", "O 137 (InGa2, was In2Ga2) 3.10 0.20 -0.07", "Zn 71 (4 O) 3.14 -0.19 -0.04", "O 86 (InGaZn2) 3.26 -0.48 -0.11", "O 151 (GaZn2) 3.41 -0.39 -0.02", "Ga 19 (4 O) 3.52 0.00 0.07", "O 100 (Ga3) 3.54 0.08 -0.13", "Zn 60 (4 O) 3.73 -0.09 0.03", "O 140 (Ga2Zn) 3.79 0.26 -0.13", "Ga 54 (4 O) 3.82 -0.21 -0.05", "O 147 (Ga2Zn) 3.88 -0.02 -0.07", "Ga 12 (4 O) 3.89 -0.11 -0.08", "In 7 (6 O) 3.97 -0.03 0.04"]}, "initial-state_shifts_in_r²SCAN_of_the_cell's_101_O": {"mean_change_from_the_perfect_film_of_the_12_within_4_Å_eV": -0.02, "greatest_eV": {"here": 0.87, "at_the_same_sites_in_the_perfect_film": 0.74}, "number_over_+0.8_eV": {"here": 2, "at_the_same_sites_in_the_perfect_film": 0}}, "mean_seconds_for_one_hole_on_16_vCPUs,_with_the_last_two_starting_from_r²SCAN's_orbitals": {"the start in PBEsol": 299, "r²SCAN": 426, "LAK": 423, "HSE06": 2884}, "run_times": ["r²SCAN ground state, with core levels and field gradients, in VASP, 2 runs (173 to 174 atoms): 746 to 761 s each on 16 vCPUs (AMD EPYC).", "single points with a core hole in r²SCAN, then LAK, then HSE06, in VASP, 3 runs (173 atoms): 3,597 to 4,400 s each on 16 vCPUs (AMD EPYC).", "LAK ground state, with core levels and field gradients, in VASP (173 atoms): 693 s on 16 vCPUs (Intel Xeon).", "HSE06 ground state, with core levels and field gradients, in VASP (173 atoms): 3,451 s on 16 vCPUs (AMD EPYC)."]}